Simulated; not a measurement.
{"formula": "Sr3Au2Ga9", "space_group": "Immm", "property": "electric field gradients and quadrupole couplings", "method": {"name": "r²SCAN", "program": "dft", "known_error": "These runs use's own PAW data, which differ from the ground state's."}, "notes": ["The gradients are for atoms at rest. Vzz is the tensor's principal value of largest size. A coupling is the size of eQVzz/h, for the isotope's tabulated quadrupole moment Q (Stone, IAEA, INDC(NDS)-0833, 2021). A site's number counts its element's sites in the structure's order.", "Spin–orbit coupling is left out, which can move the gradients at and beside Au. In our tests it moved some heavy elements' by next to nothing, and Bi's in Bi₂Se₃ by over half."], "caution": "Some of these results are doubtful; see the notes after them.", "values": {"sites": {"Sr1": {"Vzz_1e21_V_per_m2": -0.81, "asymmetry": 0.76, "isotope": "87Sr", "quadrupole_coupling_size_MHz": 5.96, "highest_NQR_line_MHz": 0.946}, "Sr2": {"Vzz_1e21_V_per_m2": 2.2, "asymmetry": 0.21, "isotope": "87Sr", "quadrupole_coupling_size_MHz": 16.2, "highest_NQR_line_MHz": 2.69}, "Au": {"Vzz_1e21_V_per_m2": -8.37, "asymmetry": 0.69, "Vzz_axis": "along c", "isotope": "197Au", "quadrupole_coupling_size_MHz": 111, "highest_NQR_line_MHz": 59.5}, "Ga1": {"Vzz_1e21_V_per_m2": -4.55, "asymmetry": 0.29, "isotope": "69Ga", "quadrupole_coupling_size_MHz": 18.8, "highest_NQR_line_MHz": 9.53}, "Ga2": {"Vzz_1e21_V_per_m2": -4.92, "asymmetry": 0.85, "isotope": "69Ga", "quadrupole_coupling_size_MHz": 20.3, "highest_NQR_line_MHz": 11.3}, "Ga3": {"Vzz_1e21_V_per_m2": 0.75, "asymmetry": 0.51, "isotope": "69Ga", "quadrupole_coupling_size_MHz": 3.1, "highest_NQR_line_MHz": 1.62}}}, "structure": {"cell": {"a": 4.433, "b": 10.042, "c": 13.071}, "sites": [["Sr", "2a", 0, 0, 0], ["Sr", "4i", 0, 0, 0.3135], ["Au", "4h", 0, 0.2203, 0.5], ["Ga", "2d", 0.5, 0, 0.5], ["Ga", "8l", 0, 0.2749, 0.1402], ["Ga", "8l", 0, 0.3693, 0.3339]], "relaxed_in": "r²SCAN", "starting_structure": "a calculated one from the Alexandria database"}, "ground_state": {"method": "r²SCAN", "program": "dft", "energy_above_hull_meV_per_atom": 92, "magnetic_order": "none"}, "notes_on_the_results": {"notes": ["By Löwdin's projections in the DFT code, Au's d orbitals hold 9.59 electrons, and dxy + dx²−y² − (dxz + dyz)/2 − dz² is +0.04, with z along the axis of Vzz. These counts move charge from anions to cations, so they compare only between sites with like neighbours, and to about 0.03 electron. A positive imbalance makes Vzz more positive, but uneven p orbitals, which aren't counted, often outweigh it.", "The gradient at Au is less sure than the known error says. Those of linear gold(I) were 11 to 38% too small, and those of square-planar gold(III) up to 1.9 mm/s off, most of all where the measured one is near zero.", "At Sr1, Sr2, Ga1, Ga2 and Ga3, a coarser mesh of k-points may change the gradient by up to a quarter, or by 0.04 × 10²¹ V/m² where it is small.", "Where the asymmetry is near 1, Vzz's sign and axis say little."]}, "run_times": {"this_property": ["r²SCAN single point with electric field gradients (14 atoms, 675 k-points): 2.5 min on 4 vCPUs (Intel Xeon).", "r²SCAN single point with electric field gradients on a coarser k-mesh as a check (14 atoms, 324 k-points): 24 s on 4 vCPUs (Intel Xeon).", "r²SCAN single point (14 atoms, 324 k-points): 24 s on 16 vCPUs (Intel Xeon).", "Together these used 18 vCPU-minutes."]}}